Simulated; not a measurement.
{"formula": "LiGaCl3", "space_group": "Pnma", "property": "band gap", "method": {"name": "HSE06, without phonons or spin–orbit coupling, but for the values that name the coupling", "program": "dft"}, "notes": ["HSE06's band edges were sought on its k-mesh, at points where the ground state's bands lie at or near their edges, and where its own levels pointed to a narrower gap. So a place that symmetry doesn't fix is usually taken from those bands, and is only rough.", "Coordinates of k are in the reciprocal axes of the conventional cell."], "values": {"band_gap_eV": 5.07, "gap_type": "indirect", "valence_top_at": "Γ", "conduction_bottom_at": "near k = (0, 0, 0.47)", "least_direct_gap_eV": 5.16, "least_direct_gap_at": "Γ", "band_gap_with_spin_orbit_eV": 5.07}, "structure": {"cell": {"a": 15.115, "b": 9.711, "c": 6.147}, "sites": [["Li", "8d", 0.1309, 0.0109, 0.1154], ["Ga", "4c", 0.0062, 0.25, 0.5484], ["Ga", "4c", 0.358, 0.25, 0.0857], ["Cl", "4c", 0.1122, 0.25, 0.2922], ["Cl", "4c", 0.3437, 0.25, 0.448], ["Cl", "8d", 0.0324, 0.0666, 0.7649], ["Cl", "8d", 0.2205, 0.5719, 0.4524]], "relaxed_in": "r²SCAN", "starting_structure": "a measured one from the Crystallography Open Database"}, "ground_state": {"method": "r²SCAN", "program": "dft", "energy_above_hull_meV_per_atom": 0, "band_gap_eV": 4.38, "magnetic_order": "none"}, "notes_on_the_results": {"notes": ["Spin–orbit coupling doesn't change the gap in r²SCAN on this structure, and so is taken not to change HSE06's."], "on_the_method": {"known_error": "In our tests on ten ionic halides to which it gave 4 to 6 eV, HSE06 was 1.1 to 2.6 eV narrower than the measured band gap."}}, "run_times": {"this_property": ["HSE06 single point with band energies (40 atoms, 8 k-points, bands at 5 k-points): 35 s on 32 vCPUs (AMD EPYC).", "r²SCAN+SOC single point with band energies (40 atoms, 12 k-points, with a search for the band edges over many further k-points): 23 s on 16 vCPUs (AMD EPYC).", "Together these used 25 vCPU-minutes.", "Of these, the runs added for a study of the band edges with spin–orbit coupling (methods run: r²SCAN+SOC) used 6.1 vCPU-minutes.", "A calculation may also rest on runs that weren't added for it."]}}